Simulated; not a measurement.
{"formula": "EuCo3O6", "space_group": "C2/m", "property": "magnetic ordering temperature, exchange couplings and magnons", "method": {"name": "r²SCAN+U (U = 2.3 eV on Co and 5.4 eV on Eu) linear response, with a classical Monte Carlo", "program": "The DFT code and UppASD 6.0.2", "known_error": "Our tests had too few crystals with such spins to give its error."}, "notes": ["These values belong to the calculated collinear order, which may well not be the real one, and another order would have others.", "The spins are turned slightly, with all the electrons free to relax, and the energy is mapped on E = −Σ J e·e over pairs of unit vectors, so a positive J favours parallel spins.", "The response is on a k-mesh of 180 points, with 112 empty bands and a smearing of 0.05 eV.", "The Curie–Weiss temperature is much rougher than an ordering temperature, and can have the wrong sign where couplings compete.", "The remaining notes are on the crystal's structure and ground state.", "r²SCAN can make the volume of a compound of divalent Eu 5% too small. It also binds trivalent Eu too weakly, by about 0.6 eV for each Eu atom beyond its usual error, in our test against measurement.", "r²SCAN+U can choose the wrong magnetic order, or give one to a crystal that really has none."], "caution": "Some of these results are doubtful; see the notes after them.", "values": {"curie_temperature_K": null}, "structure": {"cell": {"a": 4.886, "b": 8.444, "c": 5.65, "beta": 107.26}, "sites": [["Eu", "2a", 0, 0, 0], ["Co", "2d", 0, 0.5, 0.5], ["Co", "4h", 0, 0.1675, 0.5], ["O", "4i", 0.229, 0, 0.6849], ["O", "8j", 0.2324, 0.3345, 0.6864]], "relaxed_in": "r²SCAN+U (U = 2.3 eV on Co)", "starting_structure": "a guess, made by putting other elements into another crystal's structure, and relaxing or resizing it with learned potentials"}, "ground_state": {"method": "r²SCAN+U", "program": "dft", "energy_above_hull_meV_per_atom": 23, "magnetic_order": "ferromagnetic", "kind_of_order_is_decided_in_this_method": false}, "notes_on_the_results": {"notes": ["None of the figures below is given as a value, since its Eu has the moment of the trivalent ion, whose real orbital moment cancels its spin, so that the real crystal may lack the model's spins on Eu.", "In this calculation it is an insulator. Its spins are Eu 6.00 μB, with what they induce around them.", "The chief couplings in meV, each with the first atom's number of such neighbours: Eu–Eu −0.01 (6 at 4.88 Å), −0.05 (2 at 5.65 Å), −0.03 (2 at 6.28 Å), +0.06 (4 at 6.89 Å), +0.07 (2 at 8.50 Å).", "All of one atom's couplings add up to: Eu +0.12 meV. The model fades them out between 7 and 14 Å, and each sum is of the faded ones, though the chief couplings are given whole.", "Cooled in UppASD, the model ends in a spiral with a period of about 7.3 Å, 0.20 meV per spin below this order. That gain is 76.1% of the cooled state's energy. In that state the Eu–Eu pairs at 4.88 Å that are parallel in this order have a mean cosine of −0.50, and the Eu–Eu pairs at 5.65 Å that are parallel in this order have a mean cosine of −0.50.", "In a classical Monte Carlo (UppASD) the cooled state orders at 1.6 K, against 2.0 K in mean field. That state isn't the collinear order that was calculated. Couplings from small turns may not hold so far from the calculated order, so they suggest only that turning some spins would lower it. The Curie–Weiss temperature is +0.48 K for these classical spins, and would be (S + 1)/S times that for quantum spins S with the same magnons.", "In our tests this response put near neighbours' couplings up to about 4 meV too far in favour of the order that it started from. With couplings as weak as these, that can decide whether the order is stable, and raise its temperature and its magnons' energies and speeds.", "The remaining notes are on the crystal's structure and ground state.", "Its Eu has a moment of about 6 μB, which marks it as trivalent, or nearly so. The real trivalent ion has no moment in its ground state, since its orbital moment, which is left out here, cancels its spin. r²SCAN+U also puts its one empty majority-spin 4f level at or just above the Fermi level, which closes any real gap or makes it far too narrow.", "The magnetic order is undecided, since the states that were compared may fill their orbitals differently.", "r²SCAN puts europium's filled 4f states too high, which often closes a gap, and then makes its magnetic order unreliable. In that functional the crystal's electrons nearly fill whole bands, so the real one may well be a semiconductor."]}, "run_times": {"this_property": ["r²SCAN+U single point (10 atoms, 180 k-points, spin-polarised, light settings): 15 s on 4 vCPUs (AMD EPYC).", "r²SCAN+U single point with exchange couplings (10 atoms, 180 k-points, spin-polarised): 2.3 min on 16 vCPUs (AMD EPYC).", "UppASD, classical Heisenberg Monte Carlo temperature scan with the model's ground state (1 spin and 52 couplings per cell, supercells of some thousands of spins): 22 s on 16 vCPUs (AMD EPYC).", "Together these used 44 vCPU-minutes."]}}